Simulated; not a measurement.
{"formula": "EuMg2OsH8", "space_group": "P-3m1", "property": "magnetic ground state among collinear orders", "method": {"name": "r²SCAN", "program": "dft", "known_error": "On compounds whose moments are Eu's in our tests, it told rightly whether a magnet has a net moment or is an antiferromagnet in 40 of 65, gave a net moment to 25 of the 51 antiferromagnets, and gave moments to all 6 that have no magnetic order. Its competing phases and elements may have used any of our builds. Put on one zero, their energies agreed within 0.13 meV per atom in nine of ten, but about one magnetic run in fifty ended in another state."}, "notes": ["The moments are spins alone, and a site's is that within a sphere whose radius is about 0.4 of its atom's shortest bond.", "The values with spin–orbit coupling rest on a further run, with no atom moved and the spins started along c. All the others leave it out.", "r²SCAN can make the volume of a compound of divalent Eu 5% too small.", "r²SCAN puts europium's filled 4f states too high, so the real gap may be much wider than r²SCAN's.", "With spin–orbit coupling a gap in r²SCAN is usually too narrow, so it needn't be nearer the real one than the gap without."], "caution": "Some of these results are doubtful; see the notes after them.", "values": {"magnetic_order": "ferromagnetic", "kind_of_order_is_decided_in_this_method": true, "net_moment_μB_per_formula_unit": 7.0, "magnetisation_T": 0.67, "site_moments_μB": {"Eu": 6.78}, "with_spin_orbit": {"sizes_of_spin_moments_μB": {"Eu": 6.75}, "net_spin_moment_μB_per_formula_unit": 6.98}, "without_it_on_the_same_k_points": {"sizes_of_spin_moments_μB": {"Eu": 6.78}, "net_spin_moment_μB_per_formula_unit": 7.0}, "list_of_orders": [{"order": "parallel spins", "energy_meV_per_magnetic_atom": 0}, {"order": "spins opposed in none of the Eu–Eu pairs at 4.61 Å and all at 6.58 Å", "energy_meV_per_magnetic_atom": 1.1}, {"order": "spins opposed in 1/3 of the Eu–Eu pairs at 4.61 Å and all at 6.58 Å", "energy_meV_per_magnetic_atom": 3.4}, {"order": "spins opposed in 2/3 of the Eu–Eu pairs at 4.61 Å and none at 6.58 Å", "energy_meV_per_magnetic_atom": 4.7}]}, "structure": {"cell": {"a": 4.608, "c": 6.58}, "sites": [["Eu", "1a", 0, 0, 0], ["Mg", "2d", "1/3", "2/3", 0.3689], ["Os", "1b", 0, 0, 0.5], ["H", "2d", "1/3", "2/3", 0.0779], ["H", "6i", 0.1678, 0.8322, 0.6574]], "relaxed_in": "r²SCAN", "starting_structure": "a calculated one from the Alexandria database"}, "ground_state": {"method": "r²SCAN", "program": "dft", "energy_above_hull_meV_per_atom": 0}, "notes_on_the_results": {"notes": ["By their coarse meshes of k-points, the list's energies can be several meV off.", "This is the lowest state found from five collinear starts. The list's distances and energies, per Eu, are from rougher runs with fewer k-points, on the structure relaxed from parallel spins. With the full k-points, and relaxed only where that promised a gain, the best other state lies 1.1 meV per Eu higher. The list leaves out further states, from +5.5 up."]}}